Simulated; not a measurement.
{"formula": "MgZnO2", "space_group": "P3m1", "property": "point defect", "of": {"defect": "interstitial Mg"}, "method": {"name": "r²SCAN supercell at one k-point, searched from several starting structures in PBEsol, corrected for its size, and set against HSE06's band edges", "program": "VASP 6.6.1, with our DFT code for the band edges and the permittivity, and pydefect 0.10.1 for the correction", "known_error": "This sort of defect wasn't checked systematically, but donors' levels deeper than 0.1 eV were 0.4 eV from measured ones on average, and anion vacancies' 0.6 eV; formation energies were 0.5 eV off for Schottky and Frenkel pairs, nearly all in halides, and a like calculation of neutral oxygen vacancies was 0.8 eV off."}, "notes": ["Charges from +2 to 0 were calculated, in a supercell of 72 atoms whose images lie 9.8 Å apart. There, at one mean-value k-point, away from Γ, VASP relaxed six defect structures with PBEsol, and then, with r²SCAN, the best at each charge that the defect held. A relaxation stops, often at its first step in the second functional, once it is predicted to gain under 4 meV more in the first or 8 meV in the second, and that gain is counted. One that runs out of steps may have up to 50 meV left. The size correction (after Kumagai and Oba) uses a static permittivity of 7.0 to 7.5 by axis.", "Only its likeliest places were calculated, so a lower one may have been missed. Only the nearest neighbours are listed, so longer bonds may be left out. HSE06 often makes so wide a gap too narrow, by a few tenths of an eV or, in the widest, by over 2 eV, so levels may lie further from one edge or both than is given, and one just inside the true gap may be missed. The edges' error also passes into the formation energies of charged states, and of those with a shallow or localised carrier.", "The remaining notes are on the crystal's structure and ground state.", "The gap of an oxide of Zn, Cd, In or tetravalent Sn in r²SCAN is often half the real one."], "caution": "Some of these results are doubtful; see the notes after them.", "values": {"host_band_gap_eV": 3.54, "stable_charges": [2, 1], "further_charges_may_be_stable": true, "transition_levels": [{"charges": "+2/+1", "above_valence_band_eV": null, "below_conduction_band_eV": null}], "formation_energy_with_fermi_level_at_valence_band_top_eV": {"+2": -1.66, "+1": null}, "formation_energy_with_fermi_level_in_mid_gap_eV": 1.88, "growth_for_these_energies": {"favours_the_defect": "most", "chemical_potentials_from_elements_at_0_K_eV": {"Mg": -2.67}, "in_equilibrium_with": ["the phases into which the crystal would decompose, in its place", "elemental Zn", "solid MgO from the Materials Project"]}, "opposite_growth": {"chemical_potentials_from_elements_at_0_K_eV": {"Mg": -4.85}, "in_equilibrium_with": ["the phases into which the crystal would decompose, in its place", "O₂ gas at 1000 K and 1 bar", "solid ZnO from the Materials Project"], "adds_to_formation_energy_eV": 2.17}}, "structure": {"cell": {"a": 3.261, "c": 5.128}, "sites": [["Mg", "1a", 0, 0, 0], ["Zn", "1b", "1/3", "2/3", 0.4939], ["O", "1a", 0, 0, 0.6131], ["O", "1b", "1/3", "2/3", 0.1078]], "relaxed_in": "r²SCAN", "starting_structure": "a calculated one from the Materials Project"}, "ground_state": {"method": "r²SCAN", "program": "our DFT code", "energy_above_hull_meV_per_atom": 53, "magnetic_order": "none"}, "notes_on_the_results": {"notes": ["Aligned by the mean electrostatic potential, HSE06's valence-band top lies 0.92 eV below r²SCAN's, and its conduction-band bottom 0.30 eV above r²SCAN's, whose gap is 2.31 eV with the supercell's settings. Unless it is said below, a deep level stays put while those edges move, so its depth changes by that edge's shift.", "The level (+2/+1) isn't settled: at a charge of +1, no state was found that holds its electron, but with a calculated band mass of 0.29 free-electron masses that would be bound too tightly for a hydrogen-like model. It isn't known whether the defect can turn negative.", "At a charge of +2, it has 6 O at 2.05 to 2.21 Å and 3 Zn at 2.40 Å.", "These energies put the crystal 53 meV per atom above its competing phases of other formulas, so it is taken as level with them, which narrows the chemical potentials' range or fixes them. From its element at 0 K, whatever else that would form, it costs 2.67 eV less.", "These further numbers aren't settled. With a calculated band mass of 0.29 free-electron masses, a hydrogen-like model would bind the electron at a charge of +1 by roughly 0.31 eV, though it doesn't hold for so tight an orbit.", "Whether a charge more negative than +1 is stable isn't known, since that turns on an energy that this method can't give.", "These numbers aren't settled, and are only for information. With the Fermi level at the valence-band top, the formation energy came out at 1.63 eV or less at a charge of +1 and 5.09 eV or less at 0. A bound isn't a run's energy, but that of the next charge with a weakly bound carrier added.", "O₂ is taken as no richer than at 1000 K and 1 bar, and all else is at 0 K. With the Fermi level less than 0.83 eV above the valence-band top its energy is below zero, so it would form until it had pushed the Fermi level back. No growth is in equilibrium with so unstable a crystal. Its own atoms' chemical potentials are on average 0.05 eV higher than those that are used, and one element's may be several times that, which would shift the formation energies, but not the levels.", "Another form of this crystal is 3 meV per atom lower, so this one may be unstable to a distortion that this supercell can't hold."]}, "run_times": {"this_property": ["Our DFT code, r²SCAN single point (4 atoms, 240 k-points): 5 s on 4 vCPUs (AMD EPYC).", "Our DFT code, HSE06 single point (4 atoms, 240 k-points): 8 s on 16 vCPUs (AMD EPYC).", "Our DFT code, r²SCAN single point with band energies (4 atoms, 450 k-points, bands at 4 k-points): 6 s on 4 vCPUs (AMD EPYC).", "Our DFT code, r²SCAN DFPT Γ-point phonons, permittivity and Born charges with their ground state (4 atoms, 384 k-points, further k-points of its own for the field's response): 30 s on 4 vCPUs (Intel Xeon Platinum 8488C).", "pydefect, finite-size charge corrections, 5 runs: 2 to 3 s each on 4 vCPUs (AMD EPYC), summing to 11 s.", "Its runs, timed or not, include those on the perfect crystal, and any on an element, but not those behind its hull of competing phases."]}}